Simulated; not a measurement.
{"formula": "YPd2P2", "space_group": "P4/nmm", "property": "orbital make-up of the electronic states", "method": {"name": "r²SCAN, with Löwdin's projections of the states", "program": "our DFT code", "known_error": "In our tests on 61 crystals, our DFT code and VASP agreed within 0.05 eV on a centre and 1 point on a share nine times in ten, but another choice of orbitals often changes a share by 10 to 60% of itself, and typically moves a centre by 0.1 eV, or by 0.3 for an early metal's d and 0.7 for a metal's p."}, "notes": ["Our DFT code projects the states on free atoms' orbitals, made orthogonal by Löwdin's method, and our own script averages over energy, so counts and shares are approximate.", "A shell's centre is the mean energy of the middle 80% of its filled states, over all its element's atoms, and its marks are the means around their 10% and 90% points. Its count includes its share of the bonds, so a formally empty shell has one too.", "Energies are from the Fermi level, and states are counted down to −12 eV, or −17 for Y 4d and P 3p. A shell may have gaps between its marks, so its centre is a mean and needn't be a level. Weight in a distant band can pull a mark far out, and the centre too.", "Densities of states are of both spins, and are converged to about 5%, except beside narrow peaks and in dips. Those at the Fermi level are averaged over about 0.1 eV, so beside a steep edge they take in its tail.", "The rest of the states lies in shells that aren't named, such as most elements' outer s, or in no orbital, as between the atoms. Most metals' empty p shells aren't projected on, so their neighbours' counts and shares take in part of that weight.", "The d shell of Y is wide enough to take in part of the neighbours' states, so its weight in the filled states and at the Fermi level can be too high."], "structure": {"origin_choice": 2, "cell": {"a": 4.248, "c": 9.416}, "sites": [["Y", "2c", 0.25, 0.25, 0.257], ["Pd", "2a", 0.75, 0.25, 0], ["Pd", "2c", 0.25, 0.25, 0.6177], ["P", "2b", 0.75, 0.25, 0.5], ["P", "2c", 0.25, 0.25, 0.8666]], "relaxed_in": "r²SCAN", "starting_structure": "a guess, made by putting other elements into a known structure and scaling its cell"}, "values": {"filled_shells": {"Y 4d": {"electrons_per_atom": 2.1, "centre_eV": -3.13, "lower_mark_eV": null, "upper_mark_eV": -0.6}, "Pd 4d": {"electrons_per_atom": 9.1, "centre_eV": -4.29, "lower_mark_eV": -6.5, "upper_mark_eV": -1.9}, "P 3p": {"electrons_per_atom": 3.7, "centre_eV": -4.56, "lower_mark_eV": -7.0, "upper_mark_eV": -1.1}}, "states_at_the_fermi_level_per_eV_per_atom": 0.28, "mean_states_per_eV_per_atom_in_ranges_from_the_fermi_level": {"−1.5 to 0 eV": 0.47, "−0.3 to 0 eV": 0.27, "0 to 0.3 eV": 0.29, "0 to 1.5 eV": 0.34}, "shares_at_the_fermi_level_percent": {"P 3p": 38, "Pd 4d": 31, "Y 4d": 21, "the rest": 10}, "states_at_the_fermi_level_per_eV_per_atom_of_its_element": {"Y 4d": 0.3, "Pd 4d": 0.22, "P 3p": 0.27}}, "ground_state": {"method": "r²SCAN", "program": "our DFT code", "energy_above_hull_meV_per_atom": 114, "magnetic_order": "none"}, "notes_on_the_results": {"notes": ["Part of Y 4d lies far down, among the s bands, which pull its lower mark down to −9.3 eV, so that isn't given as a value.", "Within 1.5 eV of the Fermi level the density of states, per eV and atom and averaged over about 0.1 eV, is highest (0.68) at −0.80 eV. Within 1.5 eV of the Fermi level it is lowest (0.26) at −0.10 eV.", "The remaining notes are on the crystal's structure and ground state.", "Another structure of this formula, one from the Materials Project in space group I4/mmm, lies 68 meV per atom below the crystal."]}, "run_times": {"this_property": ["Our DFT code, r²SCAN single point with density of states (10 atoms, 324 k-points, 1,792-point k-mesh for the density of states): 18 s on 16 vCPUs (Intel Xeon)."]}}